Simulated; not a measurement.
{"formula": "V4ReRu", "space_group": "P4/mmm", "property": "optical response and colour of a metal", "method": {"name": "r²SCAN", "program": "dft", "known_error": "In our tests on 21 metals, its reflectance near 633 nm missed the measured one by 4 percentage points in the median, but by 19 to 28 in copper, TiN and AuAl₂, and in an earlier test by 38 in VN."}, "notes": ["The spectrum is that of independent particles, without local fields or spin–orbit coupling. The free electrons' damping isn't calculated, but taken as 0.1 eV. The transitions between bands are smeared by 0.1 eV, and their lifetimes, which would smooth peaks and dips, are left out.", "A reflectance is a flat surface's at normal incidence, and the colour is that of its mirror reflection in daylight. They and ε are means over polarisations. The film is free-standing and has that mean ε, and the sunlight is AM1.5G. The sphere is far smaller than the wavelength, and a value for a range is a mean over photon energy. The dip is the lowest clear local minimum from 390 to 750 nm, and its place is only rough.", "The lowest plasmon is taken as the first energy at which ε₁ rises through zero with an ε₂ under 2, or under 5 if that zero is sharp. The strongest peak of energy loss can lie far higher. Over 8 eV ε₁ often grazes zero, so the plasmon can be many eV wide, and another zero could have counted. Its energy hasn't been tested against measurement."], "values": {"unscreened_plasma_energy_of_free_electrons_eV": 5.39, "least_unscreened_plasma_energy_over_polarisations_eV": 4.81, "polarisation_of_plasmon_and_onset": "across c", "lowest_plasmon_eV": 12.11, "interband_onset_eV": null, "reflectance_percent": {"450 nm": 60, "550 nm": 60, "633 nm": 57, "650 nm": 57}, "permittivity_at_633_nm": {"ε1": 12, "ε2": 32}, "dip_in_reflectance": {"wavelength_nm": 660, "reflectance_percent": 57}, "interband_ε2": {"0.5 eV": 54, "0.75 eV": 34, "1 eV": 40, "1.25 eV": 36, "1.5 eV": 32, "2 eV": 33, "3 eV": 30, "5 eV": 13}, "colour_CIELAB": {"L*": 81, "a*": -1, "b*": -1, "C*": 1}, "sunlight_absorbed_by_an_opaque_piece_percent": 38, "daylight_through_a_10_nm_film_percent": 12, "width_of_hyperbolic_range_eV": 0.0, "absorption_of_a_small_sphere_in_water_um2_per_um3": {"400 to 700 nm": 7.5, "700 to 1350 nm": 3.8}, "mean_interband_ε2_from_800_to_2500_nm": 38}, "structure": {"cell": {"a": 2.982, "c": 9.026}, "sites": [["V", "2g", 0, 0, 0.3326], ["V", "2h", 0.5, 0.5, 0.1677], ["Re", "1a", 0, 0, 0], ["Ru", "1d", 0.5, 0.5, 0.5]], "relaxed_in": "r²SCAN", "starting_structure": "a calculated one from the Open Quantum Materials Database"}, "ground_state": {"method": "r²SCAN", "program": "dft", "energy_above_hull_meV_per_atom": 0, "magnetic_order": "none"}, "notes_on_the_results": {"notes": ["The free electrons' plasma energy is 5.39 eV (5.7 across c and 4.8 along c). The plasmon is given for light polarised across c, where the crystal conducts best. That polarisation's ε₁ first rises through zero at 0.99 eV, but with an ε₂ of 37 that is too damped to count as a plasmon. The lowest zero that is sharp, or has little loss, is the plasmon at 12.11 eV.", "For light polarised across c, the ε₂ of the transitions between bands is already over 1 at 0.3 eV, the lowest energy that is looked at, so no onset is given. A clear window, in which it stays under 1 just above the plasmon, is looked for only where the plasmon lies under 5 eV.", "The absorption of a small sphere of it in water has no strong, clear peak between 0.5 and 5 eV, but rises to 30 μm² per μm³ by 5 eV. The sphere's plasmon needs ε₁ near −3.5 and a small ε₂.", "From 2.86 eV to 3.40 eV, ε₁ is negative for one polarisation and positive for another, and that is the widest of several such stretches. But to count as hyperbolic it has to be larger in size than ε₂ in both, and no such range is 0.05 eV wide. Within that stretch it comes nearest at 3.28 eV, where ε is −2.5 + 29i across c and 2.4 + 28i along c."]}, "run_times": {"this_property": ["r²SCAN single point with independent-particle optics (6 atoms, 726 k-points, 363-point k-mesh for the optics, 99 bands, k·p interpolation between the k-points): 67 s on 4 vCPUs (Intel Xeon)."]}}